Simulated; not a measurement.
{"fragment": "MoCl", "formula": "MoCl", "covered_by": "Si*, 9 in the cell, or 7.3 a nm²", "face": "tetragonal MoSi₂(112)", "about": "Part of a network of reactions for the thermal atomic layer deposition of MoSi2 on itself. The slab was cut from the crystal at rev-vdW-DF2's lattice (a = 3.215, c = 7.867 Å), and is 8.3 Å thick, with its lowest 57% of atoms held and Si outermost. In rev-vdW-DF2 it had the lowest surface energy of 19 endings of 9 low-index faces that aren't polar, each in its smallest cell, at chemical potentials midway between those of the film's equilibria with its two neighbouring solids. In rev-vdW-DF2's tests of this slab with Cl, CO and an adatom, a finer k-mesh than the energies' moved an energy of adsorption by up to 0.02 eV (1.8%), a wider cell (where the site was the same) by 0.03 eV (2.3%), and more held layers by 0.09 eV (7.4%), where the percentages are of those energies' mean size. Its outer atoms shift off their symmetric places, in patterns that lie within 0.02 eV a cell of one another. The film is taken to be this form of the crystal, though it may grow in another, or be amorphous.", "method": "Plane-wave PAW DFT in our DFT code. rev-vdW-DF2 made the structures and vibrations, from starts that learned potentials proposed, and r²SCAN+rVV10, optB88-vdW and RPBE are single points on those structures. optB88-vdW is close kin to rev-vdW-DF2, so their agreement shows little. RPBE has no dispersion, so it binds large fragments too weakly, to the slab and to each other. A star marks what is adsorbed. Energies are electronic, with no zero-point energy unless they say so. PET-MAD ran with D3 dispersion. The slab is Mo24Si60, with its lowest 48 atoms held, in a cell of 1.24 nm² by 25 Å, with a dipole correction. Its k-mesh is 2×2 shifted for structures and 3×3 for energies, which are extrapolated from a Gaussian smearing of 0.2 eV. Each energy had a search for lower electronic states. rev-vdW-DF2's also tested for a magnet, and the other methods have spin only where it found one. In a bond or a structure the slab's atoms are marked (s) and the layer's (l), and z is from the slab's highest atom under the layer alone. Atoms count as bonded within 1.22 times the sum of their covalent radii plus 0.1 Å, and hollows of different stacking aren't told apart. Wavenumbers are with the slab held still, so by the reduced mass the stretch of a bond to one of its atoms is too low, by up to about half where that atom is much the lighter. The layer is held still too, so the stretch of a heavy atom's bond to one of its light atoms can be several times too low. The layer serves as the surface. Its atoms stay near their places in the lowest arrangement found in which all touch the slab, and none of the slab's moves by over about 1.8 Å. Each energy is taken against that layer alone. Whatever the equation names is added to the whole layer. Whether such a layer would form, or last at a process's temperature, isn't tested here.", "the_layer_alone_in_rev-vdW-DF2": {"copies_by_their_bonds": {"Si to 1 Mo and 3 Si": 4, "Si to 1 Mo and 1 Si": 2, "Si to 1 Mo and 2 Si": 2, "Si to 2 Mo and 5 Si": 1}, "contacts_of_bonding_length_between_copies": {"Si–Si": 6}, "it_rebuilds_the_face": "It moves atoms of the slab by up to about 1.8 Å."}, "known_errors": ["Against 9 binding energies of H, O and small molecules on Ru, Rh and Ir, derived from measurements, the mean absolute error was 0.33 eV (29% of the mean size) in rev-vdW-DF2, 0.49 (43%) in r²SCAN+rVV10, 0.33 (29%) in optB88-vdW and 0.29 (25%) in RPBE. In rev-vdW-DF2, all of them were too strong. RPBE's error is mostly that of NH₃ and two alkanes, which it binds too weakly or not at all. In rev-vdW-DF2, 7 differences between them of over 0.2 eV (0.61 on average) were 25% off, and 100% had the right sign. So rev-vdW-DF2 missed our pass mark (0.2 eV and 25%, with differences under 50% off and 85% right in sign). Trends between faces are barely tested. No measured case had a halogen, a precursor or a large ligand, or was on Mo or a compound.", "In all 26 whole reactions that were checked against tabulated enthalpies (of metal halides, carbonyls and RuO₄), all four methods put the way from the gaseous precursor to the film too far uphill, by a mean 1.6 to 1.9 eV a molecule (47% to 57% of the mean size). Their spread doesn't show this error, and how it's shared among the steps is unknown.", "That check is of clean faces. Among spectators only two values were checked, water's binding among O on Ru and CO's barrier to burning among O on Rh (with 0.44 of a layer, against the measured 0.5), and the mean absolute error was 0.18 eV (20% of the mean size) in rev-vdW-DF2, 0.33 (37%) in r²SCAN+rVV10, 0.18 (21%) in optB88-vdW and 0.27 (30%) in RPBE. These are too few for a pass.", "A lower arrangement may exist. A fragment that is no step's reactant has seldom had such a start.", "Of 161 random states and tops on covered faces, a search twice as long from another seed found one lower by over 0.1 eV for 29 (18%), by 1.12 eV at most, and only a higher one for 25. It found one for 1 of the 2 that had none.", "In 14 random cases with no spin in the narrower cells, VASP's r²SCAN+rVV10 gave the saddles' heights over their two ends within 0.008 eV of this program's on average (1.0% of their mean size), and 0.04 eV at worst."], "search": "The learned potential PET-MAD relaxed 40 starts, and then 16 changes to the lowest. Another learned potential relaxed the lowest again, with more starts. DFT relaxed 3 of the proposed structures.", "reaction": "Mo(solid) + HCl(g) → MoCl* + 0.5 H2(g)", "its_energy_eV": {"covered": {"rev-vdW-DF2": -1.53, "r²SCAN+rVV10": -1.69, "optB88-vdW": -1.47, "RPBE": -1.12, "range": "0.57 eV, 39% of their mean size (0.22 eV without RPBE)", "signs": "agree"}, "clean": {"rev-vdW-DF2": -1.42, "r²SCAN+rVV10": -1.59, "optB88-vdW": -1.48, "RPBE": -1.39}}, "rise_from_the_clean_face_eV": {"rev-vdW-DF2": -0.11, "r²SCAN+rVV10": -0.09, "optB88-vdW": 0.01, "RPBE": 0.27, "range": "0.38 eV, 317% of their mean size (0.12 eV without RPBE)", "signs": "differ, but only by RPBE's"}, "in_rev-vdW-DF2": {"bonded": "Mo to 2 Mo and 7 Si", "bonded_on_the_clean_face": "Mo to 2 Mo and 5 Si", "bonds_to_the_slab_Å": {"Mo1–Si(s)": [2.48, 2.57, 2.58, 2.58, 2.59], "Mo1–Si(l)": [2.6, 2.66], "Mo1–Mo(s)": [3.2, 3.25]}, "own_bonds_Å": {"Mo1–Cl2": 2.39}, "bader_charge_e": -0.12, "bader_charges_e": {"Mo1": 0.45, "Cl2": -0.56}, "work_function_eV": {"the_layer_alone": 4.69, "with_it": 5.01}, "wavenumbers_cm-1": "64 87 154 194 204 303", "structure_Å": "Mo1 0.00 0.00 0.19; Cl2 -0.89 -0.45 2.37; Si(s) -0.04 0.05 -2.40; Mo(s) -0.88 2.45 -1.75; Mo(s) 2.43 -0.79 -1.73; Si(s) -1.64 -1.53 -1.09; Si(s) 1.55 1.59 -1.11; Si(s) -2.41 0.73 -0.35; Si(s) 0.68 -2.31 -0.43; Si(l) 2.31 -1.09 0.96; Si(l) 0.29 2.50 0.81"}, "doubts": ["Some of these results are doubtful; see the notes after them."], "notes_on_the_results": {"doubts": ["MoCl* moves distant atoms of the slab or the layer by up to 0.49 Å, so its energy may include a change of the face itself."]}, "run_times": ["a search for a fragment's layers with the learned potential PET-MAD (113 atoms): 2,237 s on 16 vCPUs (AMD EPYC).", "anneals by molecular dynamics, and relaxations with a learned potential, and not DFT (93 atoms): 83 s on one shared H100.", "relaxations with a learned potential, and not DFT, 2 runs (93 to 95 atoms): 1 to 13 s each on one shared H100.", "rev-vdW-DF2 relaxation of a slab in our DFT code, 8 runs (93 to 95 atoms): 57 to 166 s each on 16 vCPUs (AMD EPYC).", "rev-vdW-DF2 single point on a slab in our DFT code, with a search for lower electronic states, 3 runs (93 to 95 atoms): 21 to 302 s each on 16 vCPUs (AMD EPYC, Intel Xeon).", "a search for a fragment's poses with the learned potential PET-MAD (95 atoms): 178 s on 16 vCPUs (AMD EPYC).", "r²SCAN+rVV10 single point on a slab in our DFT code, with a search for lower electronic states, 2 runs (93 to 95 atoms): 89 to 134 s each on 16 vCPUs (AMD EPYC).", "optB88-vdW single point on a slab in our DFT code, with a search for lower electronic states, 2 runs (93 to 95 atoms): 38 to 74 s each on 16 vCPUs (AMD EPYC).", "RPBE single point on a slab in our DFT code, with a search for lower electronic states, 2 runs (93 to 95 atoms): 24 to 31 s each on 16 vCPUs (AMD EPYC).", "rev-vdW-DF2 force constants of an adsorbate by finite differences in our DFT code (95 atoms): 444 s on 16 vCPUs (Intel Xeon)."]}